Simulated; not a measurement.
{"series": "A monolayer of GeS", "what_changes": "the strain along y (with x held)", "about": "These values are gathered from the members' own records, and the series may have further members that aren't given here. A pair of members is compared in the methods that have both. The methods disagree on it if two put it in opposite orders, each by more than any stated margin, and it's otherwise too close to tell if one is within that margin. Signs are counted likewise. A percentage is null where the mean size is within the margin. Agreement between methods doesn't show that they're right.", "quantities": [{"quantity": "the size of the polarisation along x, in pC/m", "methods_and_checks": ["Plane-wave PAW DFT in VASP, for free-standing layers with static nuclei, each in its method's own structure. Any values in HSE06 or the RPA are instead single points on the r²SCAN+rVV10 structures. Each layer's type of structure is assumed, and it may never have been made in that form. The layer has two puckered planes, in a rectangular cell of 4 atoms. Its polar shift is the metals' along x (armchair), against the chalcogens that they face across the layer. The barrier is the top of the path over the polar form, with that form's lattice held. A free lattice could instead turn its polar axis by way of the form with the shift along the diagonal, which lies far lower. Polarisations, energies and gaps weren't checked against measurements. r²SCAN+rVV10's polar displacements are 21% off those measured in bulk crystals."], "members": [{"member": "−2% strain", "note": "Its own record lists a doubt.", "r²SCAN+rVV10": 568.0, "r²SCAN": 577.0, "PBEsol": 383.0, "LDA": 376.0, "HSE06": 566.0}, {"member": "0% strain", "r²SCAN+rVV10": 548.0, "r²SCAN": 557.0, "PBEsol": 366.0, "LDA": 357.0, "HSE06": 545.0}, {"member": "+2% strain", "r²SCAN+rVV10": 528.0, "r²SCAN": 537.0, "PBEsol": 350.0, "LDA": 341.0, "HSE06": 525.0}, {"member": "+4% strain", "note": "Its own record lists a doubt.", "r²SCAN+rVV10": 509.0, "r²SCAN": 518.0, "PBEsol": 336.0, "LDA": 328.0, "HSE06": 506.0}], "agreement": {"margin": 2.0, "all methods": {"on_each_member's_sign": {"agree": 4, "disagree": 0}, "on_each_pair's_order": {"agree": 6, "disagree": 0}}, "r²SCAN against r²SCAN+rVV10": {"on_each_member's_sign": {"agree": 4, "disagree": 0}, "on_each_pair's_order": {"agree": 6, "disagree": 0}, "mean_difference": 9.0, "mean_absolute_difference_as_percent_of_the_mean_size": 1.7, "mean_absolute_difference_in_changes_between_members_as_percent_of_their_mean_size": 0.0}, "PBEsol against r²SCAN+rVV10": {"on_each_member's_sign": {"agree": 4, "disagree": 0}, "on_each_pair's_order": {"agree": 6, "disagree": 0}, "mean_difference": -180.0, "mean_absolute_difference_as_percent_of_the_mean_size": 33.3, "mean_absolute_difference_in_changes_between_members_as_percent_of_their_mean_size": 20.3}, "LDA against r²SCAN+rVV10": {"on_each_member's_sign": {"agree": 4, "disagree": 0}, "on_each_pair's_order": {"agree": 6, "disagree": 0}, "mean_difference": -188.0, "mean_absolute_difference_as_percent_of_the_mean_size": 34.9, "mean_absolute_difference_in_changes_between_members_as_percent_of_their_mean_size": 18.8}, "HSE06 against r²SCAN+rVV10": {"on_each_member's_sign": {"agree": 4, "disagree": 0}, "on_each_pair's_order": {"agree": 6, "disagree": 0}, "mean_difference": -2.75, "mean_absolute_difference_as_percent_of_the_mean_size": 0.5, "mean_absolute_difference_in_changes_between_members_as_percent_of_their_mean_size": 1.5}}}, {"quantity": "the barrier to uniform reversal with the lattice held, in meV per cell", "methods_and_checks": ["Plane-wave PAW DFT in VASP, for free-standing layers with static nuclei, each in its method's own structure. Any values in HSE06 or the RPA are instead single points on the r²SCAN+rVV10 structures. Each layer's type of structure is assumed, and it may never have been made in that form. The layer has two puckered planes, in a rectangular cell of 4 atoms. Its polar shift is the metals' along x (armchair), against the chalcogens that they face across the layer. The barrier is the top of the path over the polar form, with that form's lattice held. A free lattice could instead turn its polar axis by way of the form with the shift along the diagonal, which lies far lower. Polarisations, energies and gaps weren't checked against measurements. r²SCAN+rVV10's polar displacements are 21% off those measured in bulk crystals."], "members": [{"member": "−2% strain", "note": "Its own record lists a doubt.", "r²SCAN+rVV10": 622.98, "r²SCAN": 706.36, "PBEsol": 96.47, "LDA": 81.93, "HSE06": 594.04}, {"member": "0% strain", "r²SCAN+rVV10": 597.3, "r²SCAN": 678.17, "PBEsol": 92.61, "LDA": 73.29, "HSE06": 570.26}, {"member": "+2% strain", "r²SCAN+rVV10": 568.77, "r²SCAN": 646.53, "PBEsol": 78.49, "LDA": 59.14, "HSE06": 543.6}, {"member": "+4% strain", "note": "Its own record lists a doubt.", "r²SCAN+rVV10": 537.93, "r²SCAN": 612.27, "PBEsol": 58.32, "LDA": 38.71, "HSE06": 514.06}], "agreement": {"margin": 0.5, "all methods": {"on_each_member's_sign": {"agree": 4, "disagree": 0}, "on_each_pair's_order": {"agree": 6, "disagree": 0}}, "r²SCAN against r²SCAN+rVV10": {"on_each_member's_sign": {"agree": 4, "disagree": 0}, "on_each_pair's_order": {"agree": 6, "disagree": 0}, "mean_difference": 79.1, "mean_absolute_difference_as_percent_of_the_mean_size": 13.6, "mean_absolute_difference_in_changes_between_members_as_percent_of_their_mean_size": 10.7}, "PBEsol against r²SCAN+rVV10": {"on_each_member's_sign": {"agree": 4, "disagree": 0}, "on_each_pair's_order": {"agree": 6, "disagree": 0}, "mean_difference": -500.0, "mean_absolute_difference_as_percent_of_the_mean_size": 86.0, "mean_absolute_difference_in_changes_between_members_as_percent_of_their_mean_size": 54.7}, "LDA against r²SCAN+rVV10": {"on_each_member's_sign": {"agree": 4, "disagree": 0}, "on_each_pair's_order": {"agree": 6, "disagree": 0}, "mean_difference": -518.0, "mean_absolute_difference_as_percent_of_the_mean_size": 89.1, "mean_absolute_difference_in_changes_between_members_as_percent_of_their_mean_size": 49.3}, "HSE06 against r²SCAN+rVV10": {"on_each_member's_sign": {"agree": 4, "disagree": 0}, "on_each_pair's_order": {"agree": 6, "disagree": 0}, "mean_difference": -26.3, "mean_absolute_difference_as_percent_of_the_mean_size": 4.5, "mean_absolute_difference_in_changes_between_members_as_percent_of_their_mean_size": 6.0}}}, {"quantity": "the energy with no polar shift over the polar form's, on that form's lattice, in meV per cell", "methods_and_checks": ["Plane-wave PAW DFT in VASP, for free-standing layers with static nuclei, each in its method's own structure. Any values in HSE06 or the RPA are instead single points on the r²SCAN+rVV10 structures. Each layer's type of structure is assumed, and it may never have been made in that form. The layer has two puckered planes, in a rectangular cell of 4 atoms. Its polar shift is the metals' along x (armchair), against the chalcogens that they face across the layer. The barrier is the top of the path over the polar form, with that form's lattice held. A free lattice could instead turn its polar axis by way of the form with the shift along the diagonal, which lies far lower. Polarisations, energies and gaps weren't checked against measurements. r²SCAN+rVV10's polar displacements are 21% off those measured in bulk crystals."], "members": [{"member": "−2% strain", "note": "Its own record lists a doubt.", "r²SCAN+rVV10": 898.5, "r²SCAN": 1038.42, "PBEsol": 101.8, "LDA": 82.97, "HSE06": 852.67}, {"member": "0% strain", "r²SCAN+rVV10": 871.5, "r²SCAN": 1006.83, "PBEsol": 99.54, "LDA": 80.82, "HSE06": 824.44}, {"member": "+2% strain", "r²SCAN+rVV10": 841.52, "r²SCAN": 973.16, "PBEsol": 98.61, "LDA": 79.98, "HSE06": 795.37}, {"member": "+4% strain", "note": "Its own record lists a doubt.", "r²SCAN+rVV10": 811.3, "r²SCAN": 938.66, "PBEsol": 98.82, "LDA": 80.27, "HSE06": 765.89}], "agreement": {"margin": 0.5, "all methods": {"on_each_member's_sign": {"agree": 4, "disagree": 0}, "on_each_pair's_order": {"agree": 5, "disagree": 0, "too_close_to_tell": 1}}, "r²SCAN against r²SCAN+rVV10": {"on_each_member's_sign": {"agree": 4, "disagree": 0}, "on_each_pair's_order": {"agree": 6, "disagree": 0}, "mean_difference": 134.0, "mean_absolute_difference_as_percent_of_the_mean_size": 15.6, "mean_absolute_difference_in_changes_between_members_as_percent_of_their_mean_size": 14.2}, "PBEsol against r²SCAN+rVV10": {"on_each_member's_sign": {"agree": 4, "disagree": 0}, "on_each_pair's_order": {"agree": 5, "disagree": 0, "too_close_to_tell": 1}, "mean_difference": -756.0, "mean_absolute_difference_as_percent_of_the_mean_size": 88.3, "mean_absolute_difference_in_changes_between_members_as_percent_of_their_mean_size": 96.6}, "LDA against r²SCAN+rVV10": {"on_each_member's_sign": {"agree": 4, "disagree": 0}, "on_each_pair's_order": {"agree": 5, "disagree": 0, "too_close_to_tell": 1}, "mean_difference": -775.0, "mean_absolute_difference_as_percent_of_the_mean_size": 90.5, "mean_absolute_difference_in_changes_between_members_as_percent_of_their_mean_size": 96.9}, "HSE06 against r²SCAN+rVV10": {"on_each_member's_sign": {"agree": 4, "disagree": 0}, "on_each_pair's_order": {"agree": 6, "disagree": 0}, "mean_difference": -46.1, "mean_absolute_difference_as_percent_of_the_mean_size": 5.4, "mean_absolute_difference_in_changes_between_members_as_percent_of_their_mean_size": 1.8}}}, {"quantity": "the polar shift along x, in Å", "methods_and_checks": ["Plane-wave PAW DFT in VASP, for free-standing layers with static nuclei, each in its method's own structure. Any values in HSE06 or the RPA are instead single points on the r²SCAN+rVV10 structures. Each layer's type of structure is assumed, and it may never have been made in that form. The layer has two puckered planes, in a rectangular cell of 4 atoms. Its polar shift is the metals' along x (armchair), against the chalcogens that they face across the layer. The barrier is the top of the path over the polar form, with that form's lattice held. A free lattice could instead turn its polar axis by way of the form with the shift along the diagonal, which lies far lower. Polarisations, energies and gaps weren't checked against measurements. r²SCAN+rVV10's polar displacements are 21% off those measured in bulk crystals."], "members": [{"member": "−2% strain", "note": "Its own record lists a doubt.", "r²SCAN+rVV10": 0.679, "r²SCAN": 0.729, "PBEsol": 0.339, "LDA": 0.312}, {"member": "0% strain", "r²SCAN+rVV10": 0.688, "r²SCAN": 0.739, "PBEsol": 0.348, "LDA": 0.32}, {"member": "+2% strain", "r²SCAN+rVV10": 0.697, "r²SCAN": 0.749, "PBEsol": 0.357, "LDA": 0.329}, {"member": "+4% strain", "note": "Its own record lists a doubt.", "r²SCAN+rVV10": 0.707, "r²SCAN": 0.759, "PBEsol": 0.369, "LDA": 0.341}], "agreement": {"margin": 0.01, "all methods": {"on_each_member's_sign": {"agree": 4, "disagree": 0}, "on_each_pair's_order": {"agree": 3, "disagree": 0, "too_close_to_tell": 3}}, "r²SCAN against r²SCAN+rVV10": {"on_each_member's_sign": {"agree": 4, "disagree": 0}, "on_each_pair's_order": {"agree": 3, "disagree": 0, "too_close_to_tell": 3}, "mean_difference": 0.0513, "mean_absolute_difference_as_percent_of_the_mean_size": 7.4, "mean_absolute_difference_in_changes_between_members_as_percent_of_their_mean_size": 7.5}, "PBEsol against r²SCAN+rVV10": {"on_each_member's_sign": {"agree": 4, "disagree": 0}, "on_each_pair's_order": {"agree": 3, "disagree": 0, "too_close_to_tell": 3}, "mean_difference": -0.339, "mean_absolute_difference_as_percent_of_the_mean_size": 49.0, "mean_absolute_difference_in_changes_between_members_as_percent_of_their_mean_size": 6.5}, "LDA against r²SCAN+rVV10": {"on_each_member's_sign": {"agree": 4, "disagree": 0}, "on_each_pair's_order": {"agree": 3, "disagree": 0, "too_close_to_tell": 3}, "mean_difference": -0.367, "mean_absolute_difference_as_percent_of_the_mean_size": 53.0, "mean_absolute_difference_in_changes_between_members_as_percent_of_their_mean_size": 7.5}}}, {"quantity": "the gap, in eV", "methods_and_checks": ["Plane-wave PAW DFT in VASP, for free-standing layers with static nuclei, each in its method's own structure. Any values in HSE06 or the RPA are instead single points on the r²SCAN+rVV10 structures. Each layer's type of structure is assumed, and it may never have been made in that form. The layer has two puckered planes, in a rectangular cell of 4 atoms. Its polar shift is the metals' along x (armchair), against the chalcogens that they face across the layer. The barrier is the top of the path over the polar form, with that form's lattice held. A free lattice could instead turn its polar axis by way of the form with the shift along the diagonal, which lies far lower. Polarisations, energies and gaps weren't checked against measurements. r²SCAN+rVV10's polar displacements are 21% off those measured in bulk crystals."], "members": [{"member": "−2% strain", "note": "Its own record lists a doubt.", "r²SCAN+rVV10": 1.862, "r²SCAN": 1.952, "PBEsol": 1.002, "PBEsol with spin–orbit coupling": 0.968, "LDA": 0.915, "HSE06": 2.327}, {"member": "0% strain", "r²SCAN+rVV10": 1.971, "r²SCAN": 2.055, "PBEsol": 1.246, "PBEsol with spin–orbit coupling": 1.213, "LDA": 1.165, "HSE06": 2.403}, {"member": "+2% strain", "r²SCAN+rVV10": 2.051, "r²SCAN": 2.121, "PBEsol": 1.45, "PBEsol with spin–orbit coupling": 1.444, "LDA": 1.363, "HSE06": 2.482}, {"member": "+4% strain", "note": "Its own record lists a doubt.", "r²SCAN+rVV10": 2.127, "r²SCAN": 2.191, "PBEsol": 1.48, "PBEsol with spin–orbit coupling": 1.475, "LDA": 1.395, "HSE06": 2.563}], "agreement": {"margin": 0.02, "all methods": {"on_each_member's_sign": {"agree": 4, "disagree": 0}, "on_each_pair's_order": {"agree": 6, "disagree": 0}}, "r²SCAN against r²SCAN+rVV10": {"on_each_member's_sign": {"agree": 4, "disagree": 0}, "on_each_pair's_order": {"agree": 6, "disagree": 0}, "mean_difference": 0.077, "mean_absolute_difference_as_percent_of_the_mean_size": 3.8, "mean_absolute_difference_in_changes_between_members_as_percent_of_their_mean_size": 10.5}, "PBEsol against r²SCAN+rVV10": {"on_each_member's_sign": {"agree": 4, "disagree": 0}, "on_each_pair's_order": {"agree": 6, "disagree": 0}, "mean_difference": -0.708, "mean_absolute_difference_as_percent_of_the_mean_size": 35.4, "mean_absolute_difference_in_changes_between_members_as_percent_of_their_mean_size": 97.7}, "PBEsol with spin–orbit coupling against r²SCAN+rVV10": {"on_each_member's_sign": {"agree": 4, "disagree": 0}, "on_each_pair's_order": {"agree": 6, "disagree": 0}, "mean_difference": -0.728, "mean_absolute_difference_as_percent_of_the_mean_size": 36.3, "mean_absolute_difference_in_changes_between_members_as_percent_of_their_mean_size": 110.5}, "LDA against r²SCAN+rVV10": {"on_each_member's_sign": {"agree": 4, "disagree": 0}, "on_each_pair's_order": {"agree": 6, "disagree": 0}, "mean_difference": -0.793, "mean_absolute_difference_as_percent_of_the_mean_size": 39.6, "mean_absolute_difference_in_changes_between_members_as_percent_of_their_mean_size": 97.3}, "HSE06 against r²SCAN+rVV10": {"on_each_member's_sign": {"agree": 4, "disagree": 0}, "on_each_pair's_order": {"agree": 6, "disagree": 0}, "mean_difference": 0.441, "mean_absolute_difference_as_percent_of_the_mean_size": 22.0, "mean_absolute_difference_in_changes_between_members_as_percent_of_their_mean_size": 12.1}}}]}